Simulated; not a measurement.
{"material": "amorphous Al₂Hf₂O₇ on monolayer MoS₂", "family": "amorphous insulators on monolayer channels", "design": {"channel": "MoS2", "host": "Hf", "guest": "Al", "share": 0.5, "nitrogen": 0}, "what": "one periodic stack of amorphous Al₂Hf₂O₇ and monolayer MoS₂, with two interfaces", "formula": "Al22Hf22Mo12H8O81S24", "method": "A stack is periodic, with one perfect trigonal prismatic sheet of 12 formula units between the two faces of a film of the insulator. The film was melted and quenched alone by the learned potential PET-MAD, with every mass set to 25 u, and four hydrogens on each face, which extra anions balance (two H₂O in an oxide). Restraints kept it within 21 Å, the anions apart, and each hydrogen on an anion near its face. That potential, with D3's dispersion, laid the sheet on the film and set the stack's height. Then r²SCAN+rVV10 relaxed its atoms for up to about eight steps at Γ, and r²SCAN at one other k-point lined up the sheet and the film's middle by the potentials at their atoms. The insulator's edges are medians over 6 cells of the glass alone, which PET-MAD quenched and r²SCAN relaxed. They are from PBE0 with 1/ε∞ of exact exchange, in one snapshot of PET-MAD's zero-point and 300 K vibrations. The sheet is cut from the 2H crystal, as r²SCAN+rVV10 relaxes that. Its edges are the free sheet's in HSE06, each moved as spin–orbit coupling moves r²SCAN's. The code is our DFT code, but for the crystal, the spin–orbit shifts and the glass's ε∞, which are VASP's.", "check_against_measurements": {"summary": "This method failed its check, against 20 barriers for holes by photoemission on MoS₂ and WS₂ of one or more layers. A change of insulator was 1.31 eV off (root mean square), where 0.5 was allowed and predicting no change gives 1.28. The values were 1.0 eV off, and the worst, one each of TiO₂ and ZnO, 2.5 eV. Three changes of channel on silica were 0.95 eV off, against 0.57. Six conduction edges by internal photoemission were from 0.4 eV too low to 1.4 eV too high. These figures are from before hydrogen was tethered to the anions in the melt. The channel's gap, which the barrier for electrons subtracts, is unchecked, as are the density, the permittivity and the bonds.", "properties": {}}, "caveats": ["The barriers rest on the dipoles of the film's faces, which the potential and the assumed amount of hydrogen set, and the standard errors leave that out. The potential feels no long-range field, and nothing keeps a film unpolarised. So a stack's barriers are for the film's middle, between faces whose own can differ by 2 eV. An insulator that is grown on a sheet may meet it quite differently, and its screening of the sheet's gap isn't included.", "A stack has a gap if r²SCAN gives it over 0.3 eV at its one k-point. The others are averaged in, and the mean is unsound if they are the majority.", "By our own rule, a cell is partly crystallised if its cations' strongest Bragg peak is over half a perfect crystal's. Glassy ones have 0.15 to 0.4 of it, and some lie between.", "The hybrid's gaps of these glasses can miss those of real films by about 2 eV either way. Silica's is 9.9 eV against a measured 8.9 (Afanas'ev and Stesmans, 2000).", "The quick quench leaves defects in some films, such as molecules of water, or silicon with under four anions."], "against_photoemission": "This very pair wasn't compared. In the check's Al₀.₅₇Hf₀.₄₃O₁.₇₂ on multilayer MoS₂, the barrier for holes is 0.18 eV below one group's measured value. This design may miss by another amount.", "this_stack": {"electron_barrier_ev": 2.659, "hole_barrier_ev": 1.895, "r2scan_gap_at_one_k_point_ev": 2.113}, "mean_of_all_stacks": {"electron_barrier_ev": 2.344, "hole_barrier_ev": 2.21, "percent_with_a_gap": 100.0}, "partly_crystallised": false, "strongest_bragg_peak_of_the_cations": 0.216, "closest_pair_across_without_hydrogen": {"atoms": "S–O", "angstrom": 2.91}, "hydrogens_on_no_anion": 0, "oxygens_with_two_or_more_hydrogens": 1, "quench_ps": 14.1, "structure_from_learned_potential": {"lattice_angstrom": [[11.0, 0.0, 0.0], [-5.5, 9.526, 0.0], [0.0, 0.0, 24.634]], "sites_fractional": [["Mo", 0.1815, 0.6705, 0.0585], ["S", 0.8489, 0.3367, 0.9946], ["S", 0.8472, 0.3384, 0.1208], ["Mo", 0.3479, 0.003, 0.0581], ["S", 0.0168, 0.6723, 0.9947], ["S", 0.0137, 0.6705, 0.1209], ["Mo", 0.1824, 0.1705, 0.0587], ["S", 0.8497, 0.8394, 0.9945], ["S", 0.8473, 0.8365, 0.1206], ["Mo", 0.348, 0.5045, 0.058], ["S", 0.0163, 0.1714, 0.9961], ["S", 0.0146, 0.1711, 0.1216], ["Mo", 0.5139, 0.8368, 0.0583], ["S", 0.1812, 0.5045, 0.9953], ["S", 0.1819, 0.5043, 0.1216], ["Mo", 0.5152, 0.3376, 0.0567], ["S", 0.1815, 0.0038, 0.9953], ["S", 0.1814, 0.0034, 0.1215], ["Mo", 0.6812, 0.6715, 0.0565], ["S", 0.3468, 0.3377, 0.9951], ["S", 0.3506, 0.3391, 0.1207], ["Mo", 0.8475, 0.0039, 0.0583], ["S", 0.513, 0.6712, 0.9945], ["S", 0.5155, 0.6705, 0.1207], ["Mo", 0.6815, 0.1705, 0.0578], ["S", 0.3472, 0.8357, 0.9955], ["S", 0.3482, 0.8373, 0.1217], ["Mo", 0.8488, 0.5044, 0.0568], ["S", 0.5145, 0.1686, 0.9946], ["S", 0.5155, 0.1723, 0.1206], ["Mo", 0.0151, 0.8375, 0.0579], ["S", 0.6818, 0.5045, 0.9933], ["S", 0.6825, 0.5061, 0.1186], ["Mo", 0.015, 0.3382, 0.0585], ["S", 0.6801, 0.0031, 0.9952], ["S", 0.6809, 0.0047, 0.1212], ["O", 0.593, 0.032, 0.3789], ["O", 0.2901, 0.7917, 0.6912], ["O", 0.2771, 0.536, 0.6265], ["O", 0.9396, 0.3844, 0.3531], ["Hf", 0.5425, 0.3165, 0.4758], ["Al", 0.0776, 0.3577, 0.3734], ["O", 0.8444, 0.3374, 0.6911], ["O", 0.2193, 0.8227, 0.4943], ["Al", 0.8518, 0.8367, 0.7876], ["O", 0.6342, 0.2273, 0.3024], ["Al", 0.0785, 0.0576, 0.5843], ["O", 0.6655, 0.7508, 0.4984], ["Al", 0.8403, 0.8092, 0.6624], ["Hf", 0.1179, 0.7875, 0.6513], ["Hf", 0.4394, 0.4748, 0.3856], ["O", 0.5573, 0.9069, 0.2936], ["Hf", 0.6082, 0.8905, 0.7516], ["O", 0.2756, 0.8068, 0.5925], ["Al", 0.3191, 0.8423, 0.8204], ["O", 0.5002, 0.8595, 0.463], ["O", 0.1772, 0.1083, 0.345], ["O", 0.3617, 0.196, 0.8812], ["Hf", 0.8769, 0.4917, 0.3976], ["O", 0.7126, 0.4962, 0.7118], ["Hf", 0.6224, 0.0856, 0.456], ["Hf", 0.5352, 0.8101, 0.3796], ["O", 0.1404, 0.4824, 0.4261], ["O", 0.5001, 0.0517, 0.5958], ["O", 0.0264, 0.2398, 0.6949], ["O", 0.9973, 0.3445, 0.5226], ["Al", 0.9762, 0.6191, 0.7797], ["O", 0.5707, 0.2175, 0.6882], ["O", 0.4374, 0.5061, 0.7107], ["Al", 0.2166, 0.6226, 0.5807], ["O", 0.8951, 0.4334, 0.7874], ["O", 0.7528, 0.517, 0.3392], ["O", 0.2637, 0.5988, 0.5142], ["Hf", 0.1795, 0.1393, 0.4364], ["O", 0.0183, 0.6151, 0.7086], ["O", 0.9057, 0.6994, 0.6443], ["O", 0.8728, 0.156, 0.8825], ["Al", 0.879, 0.0818, 0.8211], ["O", 0.2283, 0.3095, 0.4948], ["O", 0.342, 0.7724, 0.367], ["Hf", 0.511, 0.3664, 0.7116], ["O", 0.2817, 0.2269, 0.7228], ["O", 0.4878, 0.7675, 0.5767], ["O", 0.9479, 0.9892, 0.6445], ["O", 0.7576, 0.8964, 0.3764], ["O", 0.0839, 0.7139, 0.3922], ["O", 0.5469, 0.287, 0.7867], ["O", 0.4158, 0.2378, 0.5421], ["O", 0.2138, 0.9741, 0.4183], ["O", 0.7111, 0.7538, 0.6101], ["Al", 0.9839, 0.3546, 0.7379], ["Al", 0.1585, 0.4194, 0.4898], ["Hf", 0.4724, 0.1261, 0.8472], ["O", 0.5856, 0.0528, 0.7825], ["O", 0.0412, 0.577, 0.5929], ["O", 0.9788, 0.952, 0.4348], ["Hf", 0.7036, 0.2553, 0.757], ["Hf", 0.6882, 0.2117, 0.6243], ["Al", 0.8789, 0.0992, 0.6634], ["Hf", 0.17, 0.9201, 0.3418], ["Al", 0.7282, 0.6291, 0.4836], ["O", 0.7304, 0.226, 0.5332], ["O", 0.4526, 0.5296, 0.5468], ["O", 0.5737, 0.6536, 0.343], ["Al", 0.4771, 0.6877, 0.5063], ["Al", 0.7974, 0.8397, 0.548], ["O", 0.8907, 0.7574, 0.5239], ["O", 0.8663, 0.193, 0.7746], ["O", 0.9713, 0.5709, 0.4737], ["O", 0.1722, 0.9679, 0.6062], ["O", 0.1567, 0.0313, 0.5127], ["O", 0.3848, 0.2771, 0.4211], ["O", 0.6473, 0.4458, 0.231], ["O", 0.9675, 0.826, 0.314], ["O", 0.8412, 0.6787, 0.423], ["O", 0.7391, 0.9022, 0.8149], ["O", 0.8468, 0.1709, 0.606], ["O", 0.7985, 0.0769, 0.4702], ["Hf", 0.5007, 0.6102, 0.6283], ["Hf", 0.2444, 0.6993, 0.4359], ["Al", 0.3423, 0.3417, 0.5615], ["O", 0.517, 0.7645, 0.6843], ["O", 0.6884, 0.0311, 0.6819], ["O", 0.411, 0.9381, 0.8765], ["O", 0.026, 0.1961, 0.4065], ["Al", 0.8712, 0.1638, 0.535], ["Hf", 0.1762, 0.0479, 0.7622], ["O", 0.7677, 0.4162, 0.6104], ["Hf", 0.8799, 0.4505, 0.5394], ["Al", 0.2687, 0.26, 0.3055], ["O", 0.9995, 0.0207, 0.8009], ["O", 0.42, 0.6243, 0.4309], ["Hf", 0.0406, 0.814, 0.4641], ["Al", 0.2466, 0.6605, 0.7429], ["O", 0.2388, 0.3844, 0.3451], ["Hf", 0.4587, 0.8738, 0.6355], ["O", 0.4349, 0.3924, 0.6306], ["O", 0.7006, 0.2432, 0.867], ["O", 0.7719, 0.8252, 0.7244], ["O", 0.1584, 0.6953, 0.7997], ["Al", 0.618, 0.3871, 0.2964], ["Hf", 0.7915, 0.7306, 0.3522], ["Al", 0.8538, 0.5192, 0.67], ["O", 0.3054, 0.9943, 0.7962], ["O", 0.7127, 0.4765, 0.5154], ["O", 0.1813, 0.2402, 0.6021], ["Hf", 0.3184, 0.0027, 0.5437], ["O", 0.2306, 0.2472, 0.238], ["O", 0.9062, 0.7205, 0.8022], ["O", 0.5842, 0.5087, 0.4411], ["O", 0.9183, 0.0233, 0.5458], ["O", 0.7043, 0.3088, 0.4301], ["O", 0.17, 0.4776, 0.7342], ["O", 0.409, 0.7699, 0.782], ["O", 0.4586, 0.0948, 0.479], ["Al", 0.5167, 0.0385, 0.316], ["Hf", 0.2353, 0.3634, 0.6767], ["Al", 0.8789, 0.0281, 0.4195], ["O", 0.3477, 0.9971, 0.3023], ["O", 0.0969, 0.9016, 0.7115], ["O", 0.454, 0.3585, 0.3185], ["H", 0.566, 0.4303, 0.211], ["H", 0.7294, 0.2555, 0.3143], ["H", 0.1555, 0.1638, 0.2224], ["H", 0.5077, 0.8465, 0.2636], ["H", 0.3373, 0.238, 0.9103], ["H", 0.7591, 0.3445, 0.8679], ["H", 0.8699, 0.1144, 0.9172], ["H", 0.7672, 0.2038, 0.8764]]}, "structure_after_r2scan": {"lattice_angstrom": [[11.0, 0.0, 0.0], [-5.5, 9.526, 0.0], [0.0, 0.0, 24.634]], "sites_fractional": [["Mo", 0.2124, 0.6681, 0.0561], ["S", 0.8804, 0.3355, 0.992], ["S", 0.8785, 0.3355, 0.1186], ["Mo", 0.3788, 0.001, 0.0555], ["S", 0.0474, 0.6694, 0.9918], ["S", 0.0447, 0.6681, 0.1188], ["Mo", 0.2133, 0.168, 0.0558], ["S", 0.88, 0.8361, 0.9917], ["S", 0.8786, 0.8344, 0.1186], ["Mo", 0.3791, 0.5019, 0.0556], ["S", 0.0474, 0.1686, 0.9926], ["S", 0.0458, 0.1678, 0.119], ["Mo", 0.5449, 0.8342, 0.056], ["S", 0.2122, 0.5018, 0.9924], ["S", 0.2125, 0.5011, 0.1193], ["Mo", 0.5468, 0.3359, 0.0545], ["S", 0.2127, 0.0014, 0.992], ["S", 0.2126, 0.0012, 0.1192], ["Mo", 0.7127, 0.6686, 0.0546], ["S", 0.3785, 0.3355, 0.9921], ["S", 0.3813, 0.3357, 0.1186], ["Mo", 0.8792, 0.0016, 0.0556], ["S", 0.5447, 0.6685, 0.992], ["S", 0.5466, 0.6677, 0.119], ["Mo", 0.7123, 0.1687, 0.055], ["S", 0.3782, 0.8332, 0.9929], ["S", 0.3789, 0.835, 0.1196], ["Mo", 0.8795, 0.5022, 0.0547], ["S", 0.5443, 0.167, 0.9913], ["S", 0.5462, 0.1696, 0.1183], ["Mo", 0.0461, 0.8354, 0.0554], ["S", 0.7134, 0.5025, 0.9908], ["S", 0.7139, 0.5028, 0.1173], ["Mo", 0.046, 0.335, 0.0558], ["S", 0.7106, 0.9998, 0.9927], ["S", 0.7125, 0.0024, 0.1189], ["O", 0.5798, 0.0288, 0.3793], ["O", 0.2868, 0.7981, 0.6949], ["O", 0.2715, 0.5434, 0.6294], ["O", 0.9276, 0.3836, 0.3541], ["Hf", 0.5308, 0.3142, 0.4763], ["Al", 0.064, 0.3548, 0.3749], ["O", 0.8449, 0.3458, 0.6899], ["O", 0.2068, 0.8206, 0.4957], ["Al", 0.8536, 0.8448, 0.7885], ["O", 0.6206, 0.2249, 0.3031], ["Al", 0.0701, 0.0605, 0.5856], ["O", 0.6544, 0.749, 0.4988], ["Al", 0.8321, 0.8115, 0.6628], ["Hf", 0.1181, 0.8072, 0.6589], ["Hf", 0.4251, 0.4715, 0.3869], ["O", 0.5427, 0.9026, 0.2942], ["Hf", 0.6061, 0.8927, 0.7526], ["O", 0.2573, 0.8009, 0.5954], ["Al", 0.3174, 0.8438, 0.8223], ["O", 0.4867, 0.8565, 0.4638], ["O", 0.1638, 0.1059, 0.3455], ["O", 0.3347, 0.1797, 0.8688], ["Hf", 0.8614, 0.4887, 0.3976], ["O", 0.7111, 0.5059, 0.7076], ["Hf", 0.6092, 0.0818, 0.4564], ["Hf", 0.5209, 0.8057, 0.3803], ["O", 0.1298, 0.4794, 0.4273], ["O", 0.4873, 0.0494, 0.5975], ["O", 0.0228, 0.247, 0.6941], ["O", 0.983, 0.3379, 0.522], ["Al", 0.9706, 0.6219, 0.7812], ["O", 0.5642, 0.2215, 0.6877], ["O", 0.439, 0.5156, 0.7102], ["Al", 0.1977, 0.6168, 0.5833], ["O", 0.8847, 0.4349, 0.7881], ["O", 0.7381, 0.5139, 0.3385], ["O", 0.2487, 0.5956, 0.5167], ["Hf", 0.1676, 0.1378, 0.4371], ["O", 0.015, 0.6218, 0.7103], ["O", 0.9093, 0.7113, 0.6451], ["O", 0.8757, 0.1603, 0.8847], ["Al", 0.8785, 0.0876, 0.8226], ["O", 0.2197, 0.3099, 0.4953], ["O", 0.328, 0.7675, 0.3683], ["Hf", 0.5125, 0.3748, 0.7129], ["O", 0.2818, 0.2386, 0.7285], ["O", 0.4801, 0.7702, 0.576], ["O", 0.9396, 0.9916, 0.6455], ["O", 0.7441, 0.8925, 0.3777], ["O", 0.0729, 0.7143, 0.3931], ["O", 0.5531, 0.2915, 0.7865], ["O", 0.4062, 0.2382, 0.5428], ["O", 0.2023, 0.9732, 0.4191], ["O", 0.7042, 0.7536, 0.6105], ["Al", 0.9817, 0.3604, 0.7382], ["Al", 0.1469, 0.4173, 0.4912], ["Hf", 0.4805, 0.1281, 0.8473], ["O", 0.5839, 0.0556, 0.787], ["O", 0.0206, 0.5594, 0.5942], ["O", 0.9673, 0.9501, 0.4359], ["Hf", 0.6994, 0.2498, 0.7533], ["Hf", 0.6779, 0.2126, 0.6234], ["Al", 0.8743, 0.1047, 0.6649], ["Hf", 0.1578, 0.918, 0.3427], ["Al", 0.716, 0.6268, 0.4836], ["O", 0.7165, 0.222, 0.5336], ["O", 0.4421, 0.5299, 0.548], ["O", 0.5582, 0.6495, 0.344], ["Al", 0.4658, 0.6876, 0.5071], ["Al", 0.7882, 0.8387, 0.5477], ["O", 0.8784, 0.7537, 0.5239], ["O", 0.8687, 0.2011, 0.7765], ["O", 0.9598, 0.5672, 0.4731], ["O", 0.1687, 0.9775, 0.609], ["O", 0.1464, 0.0309, 0.514], ["O", 0.3729, 0.273, 0.4217], ["O", 0.6235, 0.4348, 0.2296], ["O", 0.954, 0.8219, 0.3158], ["O", 0.8285, 0.6761, 0.4229], ["O", 0.7386, 0.9083, 0.8159], ["O", 0.8302, 0.1623, 0.6062], ["O", 0.7832, 0.0698, 0.4715], ["Hf", 0.4937, 0.612, 0.6288], ["Hf", 0.2307, 0.6957, 0.4375], ["Al", 0.3331, 0.3425, 0.5623], ["O", 0.5178, 0.7753, 0.6836], ["O", 0.6924, 0.0492, 0.69], ["O", 0.4095, 0.9411, 0.8787], ["O", 0.0113, 0.1927, 0.4078], ["Al", 0.8583, 0.1586, 0.5355], ["Hf", 0.1874, 0.0654, 0.7715], ["O", 0.7545, 0.4154, 0.6097], ["Hf", 0.8672, 0.4458, 0.5385], ["Al", 0.2556, 0.2583, 0.3064], ["O", 0.9998, 0.0271, 0.804], ["O", 0.4073, 0.6213, 0.4329], ["Hf", 0.0287, 0.8114, 0.4644], ["Al", 0.2428, 0.664, 0.745], ["O", 0.2244, 0.3802, 0.3465], ["Hf", 0.444, 0.8701, 0.6348], ["O", 0.4227, 0.392, 0.6317], ["O", 0.708, 0.2591, 0.8699], ["O", 0.7683, 0.8287, 0.7258], ["O", 0.1541, 0.6978, 0.8019], ["Al", 0.6026, 0.3832, 0.2962], ["Hf", 0.7767, 0.727, 0.3526], ["Al", 0.8556, 0.5246, 0.6672], ["O", 0.3143, 0.9963, 0.7952], ["O", 0.7005, 0.4741, 0.5149], ["O", 0.172, 0.2437, 0.6027], ["Hf", 0.3063, 0.0016, 0.5443], ["O", 0.2228, 0.2495, 0.2382], ["O", 0.9008, 0.7234, 0.8035], ["O", 0.5721, 0.5063, 0.4412], ["O", 0.91, 0.0223, 0.5461], ["O", 0.6928, 0.3055, 0.4305], ["O", 0.1672, 0.4816, 0.7366], ["O", 0.4064, 0.771, 0.7837], ["O", 0.4471, 0.0919, 0.4806], ["Al", 0.5044, 0.0359, 0.3165], ["Hf", 0.2323, 0.3663, 0.678], ["Al", 0.8656, 0.0238, 0.4205], ["O", 0.3352, 0.9944, 0.303], ["O", 0.1036, 0.9227, 0.7182], ["O", 0.4402, 0.356, 0.3196], ["H", 0.5392, 0.4198, 0.212], ["H", 0.7158, 0.2536, 0.3152], ["H", 0.1381, 0.1777, 0.222], ["H", 0.4883, 0.8391, 0.2656], ["H", 0.3394, 0.2532, 0.8914], ["H", 0.7756, 0.3484, 0.8521], ["H", 0.8609, 0.1068, 0.9174], ["H", 0.7688, 0.2161, 0.8799]]}, "definitions": "The barrier for holes is the channel's valence edge less the insulator's, and that for electrons is the insulator's conduction edge less the channel's. By our own rule, the glass's valence edge passes over one filled level for every 20 anions, which in oxides usually puts it 0.2 to 0.7 eV under the highest, and with nitrogen can put it further. Its conduction edge passes over up to as many empty levels that are spread over fewer than ten atoms.", "run_times": ["r²SCAN and HSE06 on the channel in our DFT code, 2 runs (3 to 12 atoms): 8 to 30 s each on 16 vCPUs (AMD EPYC, Intel Xeon).", "melt, quench and vibrations of the glass with PET-MAD, 6 runs (110 atoms): 1,183 to 3,055 s each on 4 vCPUs (AMD EPYC, Intel Xeon).", "r²SCAN relaxation of the glass in our DFT code, 6 runs (110 atoms): 103 to 421 s each on 16 vCPUs (AMD EPYC, Intel Xeon).", "levels of the glass in our DFT code, once with HSE06 and twice with dielectric-dependent PBE0, 6 runs (110 atoms): 289 to 497 s each on 16 vCPUs (AMD EPYC).", "melt and quench of the film with PET-MAD, 16 runs (133 atoms): 1,150 to 2,644 s each on 4 vCPUs (AMD EPYC, Intel Xeon).", "relaxation of the sheet on the film with PET-MAD and D3, 16 runs (169 atoms): 269 to 745 s each on 4 vCPUs (AMD EPYC, Intel Xeon).", "r²SCAN+rVV10 relaxation of the stack in our DFT code, 16 runs (169 atoms): 70 to 185 s each on 16 vCPUs (AMD EPYC, Intel Xeon)."]}